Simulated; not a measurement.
{"formula": "USCl3", "space_group": "Imma", "property": "magnetic ground state among collinear orders", "method": {"name": "r²SCAN+rVV10", "program": "dft", "known_error": "On compounds of Ce, Yb and the actinides in our tests, it told rightly whether a magnet has a net moment or is an antiferromagnet in 29 of 41, and gave moments to 30 of 43 that have no magnetic order. Its competing phases and elements may have used any of our builds. Put on one zero, their energies agreed within 0.13 meV per atom in nine of ten, but about one magnetic run in fifty ended in another state."}, "notes": ["The moments are spins alone, and a site's is that within a sphere whose radius is about 0.4 of its atom's shortest bond.", "A label such as Cl2 counts that element's sites, in the structure's order.", "The values with spin–orbit coupling rest on a further run, with no atom moved and the spins started along c. All the others leave it out. A small change in an actinide's spin doesn't show that the coupling matters little.", "A partly filled 5f shell has several states in r²SCAN, and a calculation can end in one that is up to 0.1 eV per atom above the lowest, with another gap and another ranking of the magnetic orders. In our tests against measurement, r²SCAN bound uranium's fluorides and chlorides too strongly, by 0.06 to 0.24 eV per atom, and most at its highest valences.", "The moments on uranium are the spins alone, without the orbital moment, which opposes the spin and is usually as large or larger. The real moments on uranium, and their order, may be quite different, or they may vanish.", "r²SCAN puts the filled 5f levels of uranium too high and the empty ones too low, so the real gap may be much wider than r²SCAN's, as it was by 1.5 to 2 eV in our tests of three dioxides.", "With spin–orbit coupling a gap in r²SCAN+rVV10 is usually too narrow, so it needn't be nearer the real one than the gap without."], "caution": "Some of these results are doubtful; see the notes after them.", "structure": {"cell": {"a": 8.015, "b": 8.616, "c": 8.245}, "sites": [["U", "4c", 0.25, 0.25, 0.25], ["S", "4e", 0, 0.25, 0.0582], ["Cl", "4e", 0, 0.25, 0.4665], ["Cl", "8g", 0.25, 0.5389, 0.25]], "relaxed_in": "r²SCAN+rVV10", "starting_structure": "a calculated one from the Alexandria database"}, "values": {"magnetic_order": "antiferromagnetic", "kind_of_order_is_decided_in_this_method": true, "net_moment_μB_per_formula_unit": 0.0, "site_moments_μB": {"U": [1.14, -1.14], "Cl2": [0.04, -0.04]}, "with_spin_orbit": {"sizes_of_spin_moments_μB": {"U": 1.03}}, "without_it_on_the_same_k_points": {"sizes_of_spin_moments_μB": {"U": 1.14}}, "list_of_orders": [{"order": "the ground state's order (spins opposed in all of the U–U pairs at 4.01 Å and none at 5.96 Å)", "energy_meV_per_magnetic_atom": -7.5}, {"order": "spins opposed in all of the U–U pairs at 4.01 Å and half at 5.96 Å", "energy_meV_per_magnetic_atom": -7.3}, {"order": "spins opposed in all of the U–U pairs at 4.01 Å and all at 5.96 Å", "energy_meV_per_magnetic_atom": -6.6}, {"order": "spins opposed in half of the U–U pairs at 4.01 Å and half at 5.96 Å", "energy_meV_per_magnetic_atom": -4.0}, {"order": "parallel spins", "energy_meV_per_magnetic_atom": 0}]}, "ground_state": {"method": "r²SCAN+rVV10", "program": "dft", "energy_above_hull_meV_per_atom": 143}, "notes_on_the_results": {"notes": ["By their coarse meshes of k-points, the list's energies can be several meV off.", "Spins are opposed in all of the U–U pairs at 4.01 Å. The spins form alternating (100) layers, 4.0 Å apart.", "This is the lowest state found from 13 collinear starts. The list's distances and energies, per U, are from rougher runs with fewer k-points, on the structure relaxed from parallel spins. With the two compared states relaxed and with the full k-points, this state lies 7.5 meV per U below parallel spins. The list leaves out further states, from −0.6 up."]}}